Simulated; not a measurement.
{"formula": "Rb3BiCd2O6", "space_group": "C2/m", "property": "Bader charges", "method": {"name": "r²SCAN, with Bader's analysis of the density", "program": "our DFT code", "known_error": "In our tests on over 100 crystals, our DFT code's and VASP's mean charges of an element differed by 0.01 e in the median, and by about 0.3 e at most, in perchlorates, where our DFT code's match a calculation with all the electrons."}, "notes": ["A Bader charge is not an oxidation state: in a salt it's usually smaller, and in an alloy it also counts how the atoms share the space.", "Our own script averages the atoms' charges, and gives any maximum of the density on a bond between two like atoms of a non-metal or metalloid to those atoms.", "The values leave out spin–orbit coupling.", "The remaining notes are on the crystal's structure and ground state.", "The gap of an oxide of Zn, Cd, In or tetravalent Sn in r²SCAN is often half the real one."], "values": {"mean_charges_e": {"Rb": 0.83, "Bi": 2.46, "Cd": 1.25, "O": -1.24}, "mean_basin_volumes_Å3": {"Rb": 22.0, "Bi": 13.3, "Cd": 15.4, "O": 14.3}}, "structure": {"cell": {"a": 5.947, "b": 10.321, "c": 6.687, "beta": 107.04}, "sites": [["Rb", "2a", 0, 0, 0], ["Rb", "4g", 0, 0.3252, 0], ["Bi", "2d", 0, 0.5, 0.5], ["Cd", "4h", 0, 0.1661, 0.5], ["O", "4i", 0.2581, 0, 0.6851], ["O", "8j", 0.2135, 0.3478, 0.6797]], "relaxed_in": "r²SCAN", "starting_structure": "a calculated one from the Alexandria database"}, "ground_state": {"method": "r²SCAN", "program": "our DFT code", "energy_above_hull_meV_per_atom": 0, "magnetic_order": "none"}, "run_times": {"this_property": ["Our DFT code, r²SCAN single point with Bader charges (12 atoms, 200 k-points): 25 s on 4 vCPUs (Intel Xeon)."]}}